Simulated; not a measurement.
{"formula": "BaYBS4", "space_group": "P2_1/m", "property": "relaxed structure and formation energy", "method": {"name": "r²SCAN", "program": "dft", "known_error": "On compounds other than oxides and halides in our tests, it missed measured formation enthalpies by 0.06 eV per atom and volumes by 1.6% on average. Its competing phases and elements may have used any of our builds. Put on one zero, their energies agreed within 0.13 meV per atom in nine of ten, but about one magnetic run in fifty ended in another state."}, "notes": ["A learned potential took the relaxation's first steps, and DFT finished it. No distortion of lower symmetry was looked for, except any that an order of spins or orbitals brings, so the crystal may be unstable against one.", "The hull is built from a list of measured and predicted phases of these elements, in the same method. Most of those were relaxed by a learned potential and then loosely by DFT, which in a few left the potential's cell as it was.", "In our tests the cohesive energies of 22 transition metals missed by 0.4 eV per atom on average, and a compound carries its elements' errors in proportion.", "A label such as S1 counts that element's sites, in the structure's order.", "Our list of phases has no other structure of this formula, so none was compared.", "The gap in r²SCAN is typically 20 to 30% too narrow, by our tests."], "caution": "Some of these results are doubtful; see the notes after them.", "values": {"formation_energy_eV_per_atom": -1.786, "energy_above_hull_meV_per_atom": 35, "cohesive_energy_eV_per_atom": 5.24, "band_gap_eV": 2.23, "gap_is_direct": false, "least_direct_gap_eV": 2.43, "density_g_per_cm3": 3.9, "volume_Å3_per_atom": 22.21, "magnetic_order": "none", "dimensions_of_bonding": 3, "is_polar": false, "nearest_neighbours_Å": {"B–S": 1.93, "Y–S": 2.72, "Ba–S": 3.11}, "neighbours": {"Ba": "8 S at 3.11 to 3.32 Å [1 more S at 3.98 Å]", "Y": "8 S (6 at 2.72 to 2.82 and 2 at 3.36 Å) [1 more S at 3.63 Å]", "B": "4 S (2 at 1.93, 1 at 1.94 and 1 at 1.97 Å)", "S1": "1 B at 1.94 Å, 3 Y (1 at 2.72 and 2 at 3.36 Å) and 1 Ba at 3.11 Å", "S2": "1 B at 1.97 Å, 1 Y at 2.74 Å and 3 Ba (1 at 3.21 and 2 at 3.32 Å)", "S3": "1 B at 1.93 Å, 2 Y at 2.81 and 2.82 Å and 2 Ba at 3.19 and 3.27 Å"}, "shortest_distances_of_other_pairs_Å": {"Y–B": 3.21, "Ba–B": 3.67}, "lowest_mixture_of_other_formulas": [{"formula": "BaB2S4", "space_group": "Cc", "share_of_atoms": 0.5, "formation_energy_eV_per_atom": -1.154, "structure_is_from": "the Materials Project"}, {"formula": "BaY2S4", "space_group": "Pnma", "share_of_atoms": 0.5, "formation_energy_eV_per_atom": -2.488, "structure_is_from": "the Materials Project"}], "energy_above_that_mixture_meV_per_atom": 35}, "structure": {"cell": {"a": 6.126, "b": 6.415, "c": 8.344, "beta": 108.53}, "sites": [["Ba", "2e", 0.2181, 0.25, 0.4262], ["Y", "2e", 0.2715, 0.25, 0.9491], ["B", "2e", 0.7096, 0.25, 0.8168], ["S", "2e", 0.8937, 0.25, 0.0534], ["S", "2e", 0.8946, 0.25, 0.6628], ["S", "4f", 0.4916, 0.5098, 0.2249]], "relaxed_in": "r²SCAN", "before_relaxation": {"source": "a calculated one from the Alexandria database", "space_group": "P2_1/m", "cell": {"a": 6.168, "b": 6.433, "c": 8.376, "beta": 108.23}, "sites": [["Ba", "2e", 0.2172, 0.25, 0.4259], ["Y", "2e", 0.2714, 0.25, 0.9494], ["B", "2e", 0.711, 0.25, 0.8174], ["S", "2e", 0.8925, 0.25, 0.0529], ["S", "2e", 0.8966, 0.25, 0.6644], ["S", "4f", 0.4893, 0.5106, 0.2243]]}}, "notes_on_the_results": {"notes": ["In a separate calculation of its elastic constants at 0 K, a strain lowered the structure's energy, so it came out mechanically unstable. These values are for it undistorted.", "Through its 8 S, Ba shares faces with 2 Y, edges with 4 Ba, 2 Y and 3 B, and corners with 2 Ba, 4 Y and 2 B. Through its 8 S, Y shares faces with 2 Ba, edges with 2 Ba, 4 Y and 4 B, and corners with 4 Ba and 2 Y. Through its 4 S, B shares edges with 3 Ba and 4 Y, and corners with 2 Ba.", "The formation energy is relative to bcc Ba, hcp Y (ferromagnetic in r²SCAN, unlike the real metal; the moments lower that metal by about 40 meV per Y atom), α-rhombohedral B and orthorhombic S₈.", "No moments survive from a start with parallel spins.", "The band gap is indirect, from Γ to a point near k = (0.43, 0, −0.03). The least direct gap lies at a point near k = (0.33, 0, −0.06). Here k is in the reciprocal axes of the conventional cell."]}, "run_times": {"relaxation_and_ground_state": ["The learned potential PET-MAD, first guess at the structure, which DFT may not use (14 atoms): 12 s on 4 vCPUs (AMD EPYC).", "r²SCAN single point, 2 runs (14 atoms): 12 s (30 k-points, spin-polarised) and 22 s (120 k-points) on 4 vCPUs (AMD EPYC).", "r²SCAN relaxation (14 atoms, 30 k-points, 6 steps): 8 s on 16 vCPUs (AMD EPYC).", "r²SCAN single point with band energies (14 atoms, 30 k-points, bands at 93 k-points): 10 s on 16 vCPUs (AMD EPYC).", "r²SCAN single point with band energies, 4 runs (14 atoms, 30 k-points): from 11 s (bands at 20 k-points) to 16 s (bands at 32 k-points) on 4 vCPUs (AMD EPYC), summing to 55 s.", "Together these used 12 vCPU-minutes."]}}